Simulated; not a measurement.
{"formula": "Y3Mg4", "space_group": "I4/mmm", "property": "magnetic moments under pressure", "method": {"name": "r²SCAN, from cells of slightly less and more volume with the shape and atoms relaxed, at 0 K", "program": "dft", "known_error": "In our tests of r²SCAN on three strongly magnetic metals, the net moment's fall with pressure was within 12% of the measured one in two of them, but three times too small in YFe₂, and in 29 crystals whose d ln m/d ln V was 1 or more, another meta-GGA found no magnetic order in half, and typically differed by a factor of two in the rest."}, "caution": "The crystal's structure or ground state is in some doubt; see the notes after the results.", "structure": {"cell": {"a": 3.461, "c": 31.791}, "sites": [["Y", "2a", 0, 0, 0], ["Y", "4e", 0, 0, 0.292], ["Mg", "4e", 0, 0, 0.1334], ["Mg", "4e", 0, 0, 0.4272]], "relaxed_in": "r²SCAN", "starting_structure": "a calculated one from the Alexandria database"}, "values": {"log_moment_slope_with_log_volume": 6.14, "hydrostatic_bulk_modulus_GPa": 40.0}, "ground_state": {"method": "r²SCAN", "program": "dft", "energy_above_hull_meV_per_atom": 59, "magnetic_order": "ferromagnetic", "kind_of_order_is_decided_in_this_method": false}, "notes_on_the_results": {"notes": ["With 2% less and more volume (steps of 0.02 in ln V), and the shape and atoms relaxed, in the same magnetic order, the pressure changes by +0.83 and −0.77 GPa, which is a bulk modulus of 40.0 GPa. Each 1% of volume changes a by 0.41% and c by 0.18%.", "The integral of the spin density's size, which is 0.07 μB per atom, changes by −11.44% when squeezed and by +13.10% when stretched, so d ln m/d ln V is 6.14. The net moment changes by −0.049 and +0.059 μB per formula unit.", "The remaining notes are on the crystal's structure and ground state.", "The magnetic order is undecided, since the lowest states are too close to rank with confidence. DFT often gives a metal weak moments that the real one lacks, so this one's may not be real."]}, "run_times": {"this_property": ["r²SCAN relaxation in a fixed cell, 7 runs (7 atoms, 484 k-points, spin-polarised): from 8 s to 32 s (both of those: 1 step) on 16 vCPUs, summing to 1.8 min."]}}